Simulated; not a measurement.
{"formula": "Er(IO3)3", "space_group": "P2_1/c", "property": "elastic stiffness", "method": {"name": "r²SCAN, from the stresses under strains of about 1% with the atoms relaxed, at 0 K", "program": "our DFT code", "known_error": "In our tests of r²SCAN on semiconductors and insulators without moments, the bulk modulus was typically 6% from the measured one (167 crystals), and the shear modulus 4%, mostly too high (57)."}, "notes": ["The constants are the independent ones, in Voigt's notation, with x along a and y in the plane of a and b.", "The first three moduli are a polycrystal's, as Hill's means of Reuss's and Voigt's bounds, and they give the sound speeds and the Debye temperature. The hydrostatic bulk modulus is a single crystal's, in the limit of zero pressure. The minimum conductivity is Cahill's estimate of what vibrations alone would carry in the same solid fully disordered, at high temperature, and isn't the crystal's.", "An elastically stable crystal can still have unstable vibrations.", "With 4f held in the core, any softening from those electrons' order or their response to a strain is left out. In our tests on 19 such crystals of trivalent lanthanides, eight of them elements, the bulk modulus was typically 4% from the measured one.", "The values leave out spin–orbit coupling.", "The remaining notes are on the crystal's structure and ground state.", "Er is calculated as trivalent, with its 4f electrons held in the core, so their moment and levels are left out. Its PAW file is pslibrary's, regenerated with an added f projector that was set by agreement with VASP.", "The gap in r²SCAN is usually too narrow, but the 4f levels that are left out, above all Pr's and Tb's, can really lie inside a wide gap, and make the real one narrower still.", "The ground state's values with spin–orbit coupling are our DFT code's without it, plus the changes that VASP finds in r²SCAN, since our DFT code can't add it with our PAW files that hold 4f electrons in the core."], "structure": {"cell": {"a": 8.684, "b": 6.087, "c": 16.434, "beta": 114.73}, "sites": [["Er", "4e", 0.1486, 0.2203, 0.1072], ["I", "4e", 0.0757, 0.197, 0.358], ["I", "4e", 0.3523, 0.6511, 0.5198], ["I", "4e", 0.4173, 0.5933, 0.8014], ["O", "4e", 0.061, 0.0421, 0.6852], ["O", "4e", 0.0914, 0.5955, 0.6691], ["O", "4e", 0.1237, 0.144, 0.4738], ["O", "4e", 0.123, 0.6482, 0.4828], ["O", "4e", 0.3439, 0.179, 0.2569], ["O", "4e", 0.3441, 0.5802, 0.8898], ["O", "4e", 0.349, 0.0571, 0.9382], ["O", "4e", 0.3618, 0.0125, 0.637], ["O", "4e", 0.3822, 0.0274, 0.1146]], "relaxed_in": "r²SCAN", "starting_structure": "a calculated one from the Materials Project"}, "values": {"bulk_modulus_GPa": 22.4, "shear_modulus_GPa": 22.7, "young_modulus_GPa": 50.8, "poisson_ratio": 0.12, "elastically_stable": true, "elastic_constants_GPa": {"C11": 96.1, "C12": 2.5, "C13": 12.2, "C22": 26.5, "C23": 10.9, "C33": 55.2, "C44": 22.0, "C55": 36.0, "C66": 16.3, "C15": 7.3, "C25": 1.9, "C35": 2.8, "C46": -1.5}, "density_g_per_cm3": 5.82, "hydrostatic_bulk_modulus_GPa": 19.4, "bulk_modulus_bounds_GPa": [19.4, 25.4], "shear_modulus_bounds_GPa": [20.3, 25.0], "universal_anisotropy_index": 1.5, "bulk_over_shear_modulus": 0.99, "young_moduli_along_x_y_z_GPa": [92.2, 24.3, 49.4], "linear_compressibilities_along_x_y_z_per_TPa": [8.61, 33.2, 9.88], "longitudinal_sound_speed_km_per_s": 3.01, "transverse_sound_speed_km_per_s": 1.97, "mean_sound_speed_km_per_s": 2.16, "debye_temperature_K": 260, "minimum_lattice_thermal_conductivity_W_per_m_K": 0.63}, "measured": ["Measured on Er(IO3)3 (phase not stated): density 5.95 g/cm³ (calculated X-ray density)."], "ground_state": {"method": "r²SCAN", "program": "our DFT code", "energy_above_hull_meV_per_atom": 0, "magnetic_order_without_4f_moments": "none"}, "run_times": {"this_property": ["Our DFT code, r²SCAN relaxation in a fixed cell for the elastic constants, 9 runs (52 atoms, 24 k-points): from 74 s (3 steps) to 3.4 min (8 steps) on 16 vCPUs (Intel Xeon), summing to 17 min."]}}